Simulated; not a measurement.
{"formula": "Ba8RhPt2In", "space_group": "P2/m", "property": "relaxed structure and formation energy", "method": {"name": "r²SCAN", "program": "our DFT code", "known_error": "On alloys and other crystals with few anions or none in our tests, it missed measured formation enthalpies by 0.05 eV per atom and volumes by 1.5% on average. Its competing phases and elements may have used any of our builds. Put on one zero, their energies agreed within 0.13 meV per atom in nine of ten, but about one magnetic run in fifty ended in another state."}, "notes": ["The values with spin–orbit coupling rest on a further run, with no atom moved. All the others leave it out. In our tests on six compounds, our DFT code and VASP differed by 0.01 eV per atom on average in the coupling's effect on the formation energy.", "The hull is built from a list of measured and predicted phases of these elements, in the same method. Most of those were relaxed by a learned potential and then loosely by DFT, which in a few left the potential's cell as it was.", "In our tests the cohesive energies of 22 transition metals missed by 0.4 eV per atom on average, and a compound carries its elements' errors in proportion.", "The states at the Fermi level are averaged over about 0.1 eV.", "A label such as Ba1 counts that element's sites, in the structure's order.", "The formation energy is relative to bcc Ba, fcc Rh, fcc Pt and tetragonal In.", "Our list of phases has no other structure of this formula, so none was compared."], "values": {"formation_energy_eV_per_atom": -0.469, "energy_above_hull_meV_per_atom": 64, "cohesive_energy_eV_per_atom": 3.43, "band_gap_eV": 0.0, "states_at_fermi_level_per_eV_per_atom": 0.62, "unenhanced_sommerfeld_coefficient_mJ_per_K2_per_mol_of_atoms": 1.46, "density_g_per_cm3": 5.08, "volume_Å3_per_atom": 46.5, "magnetic_order": "none", "formation_energy_with_spin_orbit_eV_per_atom": -0.445, "band_gap_with_spin_orbit_eV": 0.0, "states_at_fermi_level_with_spin_orbit_per_eV_per_atom": 0.61, "dimensions_of_bonding": 3, "is_polar": false, "nearest_neighbours_Å": {"Ba–Rh": 3.03, "Ba–Pt": 3.15, "Ba–In": 3.45}, "neighbours": {"Ba1": "1 Rh at 3.22 Å and 2 Pt at 3.25 Å", "Ba2": "2 Pt at 3.17 Å, 1 In at 3.48 Å and 1 Ba at 3.92 Å", "Ba3": "1 Rh at 3.03 Å, 1 Pt at 3.15 Å and 1 In at 3.45 Å", "Rh": "6 Ba (4 at 3.03 and 2 at 3.22 Å) [octahedron]", "Pt": "6 Ba (2 at 3.15, 2 at 3.17 and 2 at 3.25 Å) [octahedron, angles 76 to 99°]", "In": "6 Ba (4 at 3.45 and 2 at 3.48 Å) [octahedron, angles 76 to 104°]"}, "lowest_mixture_of_other_formulas": [{"formula": "Ba2Pt", "space_group": "R-3m", "share_of_atoms": 0.5, "formation_energy_eV_per_atom": -0.723, "structure_is_from": "Alexandria"}, {"formula": "Ba3Rh", "space_group": "C2/m", "share_of_atoms": 0.333, "formation_energy_eV_per_atom": -0.224, "structure_is_by_analogy": true}, {"formula": "BaIn", "space_group": "Cmcm", "share_of_atoms": 0.167, "formation_energy_eV_per_atom": -0.579, "structure_is_from": "the Materials Project"}], "energy_above_that_mixture_meV_per_atom": 64}, "structure": {"cell": {"a": 7.565, "b": 9.728, "c": 7.587, "beta": 91.72}, "sites": [["Ba", "2m", 0.2932, 0, 0.7009], ["Ba", "2n", 0.3165, 0.5, 0.6772], ["Ba", "4o", 0.2049, 0.2214, 0.1989], ["Rh", "1a", 0, 0, 0], ["Pt", "2l", 0.5, 0.2436, 0.5], ["In", "1b", 0, 0.5, 0]], "relaxed_in": "r²SCAN", "before_relaxation": {"source": "a calculated one from the Alexandria database", "space_group": "P2/m", "cell": {"a": 7.531, "b": 9.775, "c": 7.685, "beta": 91.36}, "sites": [["Ba", "2m", 0.2721, 0, 0.6792], ["Ba", "2n", 0.2919, 0.5, 0.654], ["Ba", "4o", 0.2275, 0.2234, 0.1778], ["Rh", "1a", 0, 0, 0], ["Pt", "2l", 0.5, 0.2444, 0.5], ["In", "1b", 0, 0.5, 0]]}}, "notes_on_the_results": {"notes": ["DFT reaches this structure both by itself and after a learned potential has taken the relaxation's first steps. No distortion of lower symmetry was looked for, except any that an order of spins or orbitals brings, so the crystal may be unstable against one.", "The crystal's structure is within 0.1 Å of space group Cmmm.", "No moments survive from a start with parallel spins."]}, "run_times": {"relaxation_and_ground_state": ["The learned potential PET-MAD, first guess at the structure, which DFT may not use (12 atoms): 9 s on 4 vCPUs (Intel Xeon).", "Our DFT code, r²SCAN single point, 3 runs (12 atoms): from 27 s (72 k-points, light settings) to 2.0 min (3×3×3 k-mesh, spin-polarised) on 4 vCPUs (AMD EPYC), summing to 3.6 min.", "Our DFT code, r²SCAN single point (12 atoms, 72 k-points, spin-polarised, light settings): 18 s on 16 vCPUs (AMD EPYC).", "Our DFT code, r²SCAN relaxation, 5 runs (12 atoms): from 12 s (72 k-points, 2 steps) to 34 s (72 k-points, 8 steps) on 16 vCPUs (AMD EPYC), summing to 1.9 min.", "Our DFT code, r²SCAN single point with band energies (12 atoms, 96 k-points, bands at 158 k-points): 30 s on 16 vCPUs (AMD EPYC).", "Our DFT code, r²SCAN single point with density of states (12 atoms, 32 k-points, 256-point k-mesh for the density of states): 18 s on 16 vCPUs (AMD EPYC).", "Our DFT code, r²SCAN+SOC single point with density of states (12 atoms, 32 k-points, 256-point k-mesh for the density of states): 91 s on 16 vCPUs (AMD EPYC).", "Together these used 88 vCPU-minutes."]}}